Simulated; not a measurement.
{"material": "amorphous Hf₀.₈Sr₀.₂O₁.₃₁N₀.₃₃ on 4H-SiC", "family": "amorphous insulators on GaN and silicon carbide", "design": {"channel": "4H-SiC", "host": "Hf", "guest": "Sr", "share": 0.2, "nitrogen": 0.2}, "what": "one periodic stack of amorphous Hf₀.₈Sr₀.₂O₁.₃₁N₀.₃₃ and 4H-SiC(0001), with two interfaces", "formula": "Hf29Sr7C120H24N14O56Si120", "method": "Quenched from the melt with the learned potential PET-MAD, and partly relaxed in r²SCAN with the channel's inner planes held. The barriers use this stack's line-up, HSE06 edges for the channel, and dielectric-dependent PBE0 edges for the vibrating glass. The channel is two mirrored halves, whose backs are capped with hydrogen and face each other across a gap.", "check_against_measurements": {"summary": "Barriers for holes were compared with 18 photoemission values from three groups, mostly of simple oxides on GaN. A change of insulator within one group's values was 0.63 eV off, against 1.03 eV for predicting no change, but among the metal oxides alone it was hardly better than predicting no change. Barriers for electrons failed the same check (1.6 eV off, no better than no change), and oxynitrides, the interface's own dipole and the other properties are unchecked.", "properties": {"barrier for holes": {"bar": "missed, with an error in a change of 0.63 eV, where 0.5 was allowed and predicting no change gives 1.03", "least_change_taken_as_resolved": "0.65 eV"}}, "failed": {"barrier for electrons": "an error in a change of 1.63 eV, against a bar of 0.50 and 1.60 for predicting no change"}}, "known_limit": "Against 12 measured cases on GaN and SiC, ten of this method's conduction edges were within about 0.8 eV, as often high as low. MgO's was about 3 eV too low, and that of an oxide of Al and Ti 1.5 eV too high. So a change in the barrier for electrons between insulators was no better than predicting none.", "caveats": ["By our own rule, a cell is partly crystallised if its cations' strongest Bragg peak is over half a perfect crystal's. Glassy ones have 0.15 to 0.4 of it, and some lie between.", "The hybrid's gaps of these glasses can miss those of real films by about 2 eV either way. Silica's is 9.9 eV against a measured 8.9 (Afanas'ev and Stesmans, 2000), and MgO's barriers on GaN are 2.3 eV for holes and 0.1 for electrons, against a measured 1.2 and 2.8 (Supardan and colleagues, 2019)."], "against_photoemission": "This very pair wasn't compared. In the check's HfO₂ on 4H-SiC, the insulator's conduction edge over the channel's valence edge is 0.23 eV above one group's measured value, and the barrier for holes is 0.57 eV above one group's measured value. Nitrogen moves the valence edge, and this design may miss by another amount.", "quench_ps": 13.8, "partly_crystallised": false, "strongest_bragg_peak_of_the_cations": 0.35, "barriers_ev": {"electrons": 0.737, "holes": 0.812}, "r2scan_gap_at_one_k_point_ev": 1.899, "largest_force_left_ev_angstrom": 0.175, "structure_from_learned_potential": {"lattice_angstrom": [[9.228, 5.328, 0.0], [-9.228, 5.328, 0.0], [0.0, 0.0, 45.026]], "sites_fractional": [["Si", 0.9993, 0.5025, 0.6087], ["Si", 0.1642, 0.8333, 0.6098], ["Si", 0.9984, 0.0009, 0.6094], ["Si", 0.1689, 0.3385, 0.6076], ["Si", 0.3316, 0.6697, 0.6062], ["Si", 0.3346, 0.1688, 0.6007], ["Si", 0.5, 0.5073, 0.6094], ["Si", 0.6663, 0.8363, 0.61], ["Si", 0.5024, 0.0011, 0.61], ["Si", 0.6707, 0.3353, 0.6119], ["Si", 0.8314, 0.6658, 0.6105], ["Si", 0.8361, 0.1678, 0.6083], ["C", 0.1649, 0.6695, 0.5941], ["C", 0.334, 0.0005, 0.5951], ["C", 0.1659, 0.1671, 0.5945], ["C", 0.3347, 0.5035, 0.5935], ["C", 0.5001, 0.8361, 0.5944], ["C", 0.5027, 0.3375, 0.5966], ["C", 0.6677, 0.6689, 0.5954], ["C", 0.8351, 0.0018, 0.5947], ["C", 0.6677, 0.1683, 0.5958], ["C", 0.8311, 0.5005, 0.5951], ["C", 0.9984, 0.8344, 0.596], ["C", 0.0003, 0.3353, 0.5944], ["Si", 0.1657, 0.667, 0.5526], ["Si", 0.3334, 0.9991, 0.5522], ["Si", 0.1656, 0.1663, 0.5519], ["Si", 0.3339, 0.5012, 0.5523], ["Si", 0.5006, 0.8342, 0.5528], ["Si", 0.5018, 0.3351, 0.5527], ["Si", 0.667, 0.6673, 0.5534], ["Si", 0.8333, 0.9999, 0.5529], ["Si", 0.6674, 0.1672, 0.5534], ["Si", 0.8327, 0.4999, 0.5533], ["Si", 0.9988, 0.8327, 0.5534], ["Si", 0.9996, 0.3339, 0.5527], ["C", 0.1667, 0.5, 0.5389], ["C", 0.3333, 0.8333, 0.5389], ["C", 0.1667, 1.0, 0.5389], ["C", 0.3333, 0.3333, 0.5389], ["C", 0.5, 0.6667, 0.5389], ["C", 0.5, 0.1667, 0.5389], ["C", 0.6667, 0.5, 0.5389], ["C", 0.8333, 0.8333, 0.5389], ["C", 0.6667, 1.0, 0.5389], ["C", 0.8333, 0.3333, 0.5389], ["C", 0.0, 0.6667, 0.5389], ["C", 0.0, 0.1667, 0.5389], ["Si", 0.1667, 0.5, 0.4968], ["Si", 0.3333, 0.8333, 0.4968], ["Si", 0.1667, 1.0, 0.4968], ["Si", 0.3333, 0.3333, 0.4968], ["Si", 0.5, 0.6667, 0.4968], ["Si", 0.5, 0.1667, 0.4968], ["Si", 0.6667, 0.5, 0.4968], ["Si", 0.8333, 0.8333, 0.4968], ["Si", 0.6667, 1.0, 0.4968], ["Si", 0.8333, 0.3333, 0.4968], ["Si", 0.0, 0.6667, 0.4968], ["Si", 0.0, 0.1667, 0.4968], ["C", 0.1667, 0.6667, 0.4828], ["C", 0.3333, 0.0, 0.4828], ["C", 0.1667, 0.1667, 0.4828], ["C", 0.3333, 0.5, 0.4828], ["C", 0.5, 0.8333, 0.4828], ["C", 0.5, 0.3333, 0.4828], ["C", 0.6667, 0.6667, 0.4828], ["C", 0.8333, 0.0, 0.4828], ["C", 0.6667, 0.1667, 0.4828], ["C", 0.8333, 0.5, 0.4828], ["C", 0.0, 0.8333, 0.4828], ["C", 0.0, 0.3333, 0.4828], ["Si", 0.1667, 0.6667, 0.4409], ["Si", 0.3333, 0.0, 0.4409], ["Si", 0.1667, 0.1667, 0.4409], ["Si", 0.3333, 0.5, 0.4409], ["Si", 0.5, 0.8333, 0.4409], ["Si", 0.5, 0.3333, 0.4409], ["Si", 0.6667, 0.6667, 0.4409], ["Si", 0.8333, 0.0, 0.4409], ["Si", 0.6667, 0.1667, 0.4409], ["Si", 0.8333, 0.5, 0.4409], ["Si", 0.0, 0.8333, 0.4409], ["Si", 0.0, 0.3333, 0.4409], ["C", 1.0, 0.5, 0.427], ["C", 0.1667, 0.8333, 0.427], ["C", 0.0, 0.0, 0.427], ["C", 0.1667, 0.3333, 0.427], ["C", 0.3333, 0.6667, 0.427], ["C", 0.3333, 0.1667, 0.427], ["C", 0.5, 0.5, 0.427], ["C", 0.6667, 0.8333, 0.427], ["C", 0.5, 1.0, 0.427], ["C", 0.6667, 0.3333, 0.427], ["C", 0.8333, 0.6667, 0.427], ["C", 0.8333, 0.1667, 0.427], ["Si", 1.0, 0.5, 0.385], ["Si", 0.1667, 0.8333, 0.385], ["Si", 0.0, 0.0, 0.385], ["Si", 0.1667, 0.3333, 0.385], ["Si", 0.3333, 0.6667, 0.385], ["Si", 0.3333, 0.1667, 0.385], ["Si", 0.5, 0.5, 0.385], ["Si", 0.6667, 0.8333, 0.385], ["Si", 0.5, 1.0, 0.385], ["Si", 0.6667, 0.3333, 0.385], ["Si", 0.8333, 0.6667, 0.385], ["Si", 0.8333, 0.1667, 0.385], ["C", 0.1667, 0.6667, 0.3709], ["C", 0.3333, 0.0, 0.3709], ["C", 0.1667, 0.1667, 0.3709], ["C", 0.3333, 0.5, 0.3709], ["C", 0.5, 0.8333, 0.3709], ["C", 0.5, 0.3333, 0.3709], ["C", 0.6667, 0.6667, 0.3709], ["C", 0.8333, 0.0, 0.3709], ["C", 0.6667, 0.1667, 0.3709], ["C", 0.8333, 0.5, 0.3709], ["C", 0.0, 0.8333, 0.3709], ["C", 0.0, 0.3333, 0.3709], ["H", 0.1667, 0.6667, 0.3472], ["H", 0.3333, 0.0, 0.3472], ["H", 0.1667, 0.1667, 0.3472], ["H", 0.3333, 0.5, 0.3472], ["H", 0.5, 0.8333, 0.3472], ["H", 0.5, 0.3333, 0.3472], ["H", 0.6667, 0.6667, 0.3472], ["H", 0.8333, 0.0, 0.3472], ["H", 0.6667, 0.1667, 0.3472], ["H", 0.8333, 0.5, 0.3472], ["H", 0.0, 0.8333, 0.3472], ["H", 0.0, 0.3333, 0.3472], ["Si", 0.0011, 0.5009, 0.0007], ["Si", 0.1665, 0.8339, 0.0015], ["Si", 0.0019, 0.0005, 0.9999], ["Si", 0.1669, 0.3376, 0.9971], ["Si", 0.3364, 0.6767, 0.9978], ["Si", 0.3298, 0.1663, 0.9985], ["Si", 0.5039, 0.5087, 0.9993], ["Si", 0.6725, 0.8417, 0.997], ["Si", 0.5024, 0.0063, 0.0011], ["Si", 0.6685, 0.3366, 0.0081], ["Si", 0.8401, 0.6687, 0.0006], ["Si", 0.8366, 0.1689, 0.9995], ["C", 0.1666, 0.6669, 0.0143], ["C", 0.3339, 0.0032, 0.0141], ["C", 0.1677, 0.1712, 0.0133], ["C", 0.3342, 0.5046, 0.012], ["C", 0.5054, 0.8393, 0.0132], ["C", 0.4995, 0.3358, 0.0125], ["C", 0.6714, 0.6728, 0.0131], ["C", 0.8358, 0.0035, 0.0133], ["C", 0.6709, 0.1703, 0.0145], ["C", 0.8358, 0.5011, 0.0154], ["C", 0.0019, 0.8358, 0.0149], ["C", 0.0014, 0.3349, 0.0134], ["Si", 0.1671, 0.6665, 0.0559], ["Si", 0.3327, 0.0002, 0.056], ["Si", 0.1665, 0.1675, 0.0553], ["Si", 0.3331, 0.5011, 0.0548], ["Si", 0.5009, 0.8336, 0.0553], ["Si", 0.4989, 0.3337, 0.0563], ["Si", 0.6674, 0.6689, 0.0553], ["Si", 0.8336, 0.0002, 0.0555], ["Si", 0.6677, 0.1665, 0.057], ["Si", 0.8344, 0.5007, 0.0573], ["Si", 0.0002, 0.8342, 0.0563], ["Si", 0.0011, 0.3333, 0.0556], ["C", 0.1667, 0.5, 0.0698], ["C", 0.3333, 0.8333, 0.0698], ["C", 0.1667, 1.0, 0.0698], ["C", 0.3333, 0.3333, 0.0698], ["C", 0.5, 0.6667, 0.0698], ["C", 0.5, 0.1667, 0.0698], ["C", 0.6667, 0.5, 0.0698], ["C", 0.8333, 0.8333, 0.0698], ["C", 0.6667, 1.0, 0.0698], ["C", 0.8333, 0.3333, 0.0698], ["C", 0.0, 0.6667, 0.0698], ["C", 0.0, 0.1667, 0.0698], ["Si", 0.1667, 0.5, 0.1118], ["Si", 0.3333, 0.8333, 0.1118], ["Si", 0.1667, 1.0, 0.1118], ["Si", 0.3333, 0.3333, 0.1118], ["Si", 0.5, 0.6667, 0.1118], ["Si", 0.5, 0.1667, 0.1118], ["Si", 0.6667, 0.5, 0.1118], ["Si", 0.8333, 0.8333, 0.1118], ["Si", 0.6667, 1.0, 0.1118], ["Si", 0.8333, 0.3333, 0.1118], ["Si", 0.0, 0.6667, 0.1118], ["Si", 0.0, 0.1667, 0.1118], ["C", 0.1667, 0.6667, 0.1258], ["C", 0.3333, 0.0, 0.1258], ["C", 0.1667, 0.1667, 0.1258], ["C", 0.3333, 0.5, 0.1258], ["C", 0.5, 0.8333, 0.1258], ["C", 0.5, 0.3333, 0.1258], ["C", 0.6667, 0.6667, 0.1258], ["C", 0.8333, 0.0, 0.1258], ["C", 0.6667, 0.1667, 0.1258], ["C", 0.8333, 0.5, 0.1258], ["C", 0.0, 0.8333, 0.1258], ["C", 0.0, 0.3333, 0.1258], ["Si", 0.1667, 0.6667, 0.1678], ["Si", 0.3333, 0.0, 0.1678], ["Si", 0.1667, 0.1667, 0.1678], ["Si", 0.3333, 0.5, 0.1678], ["Si", 0.5, 0.8333, 0.1678], ["Si", 0.5, 0.3333, 0.1678], ["Si", 0.6667, 0.6667, 0.1678], ["Si", 0.8333, 0.0, 0.1678], ["Si", 0.6667, 0.1667, 0.1678], ["Si", 0.8333, 0.5, 0.1678], ["Si", 0.0, 0.8333, 0.1678], ["Si", 0.0, 0.3333, 0.1678], ["C", 1.0, 0.5, 0.1816], ["C", 0.1667, 0.8333, 0.1816], ["C", 0.0, 0.0, 0.1816], ["C", 0.1667, 0.3333, 0.1816], ["C", 0.3333, 0.6667, 0.1816], ["C", 0.3333, 0.1667, 0.1816], ["C", 0.5, 0.5, 0.1816], ["C", 0.6667, 0.8333, 0.1816], ["C", 0.5, 1.0, 0.1816], ["C", 0.6667, 0.3333, 0.1816], ["C", 0.8333, 0.6667, 0.1816], ["C", 0.8333, 0.1667, 0.1816], ["Si", 1.0, 0.5, 0.2237], ["Si", 0.1667, 0.8333, 0.2237], ["Si", 0.0, 0.0, 0.2237], ["Si", 0.1667, 0.3333, 0.2237], ["Si", 0.3333, 0.6667, 0.2237], ["Si", 0.3333, 0.1667, 0.2237], ["Si", 0.5, 0.5, 0.2237], ["Si", 0.6667, 0.8333, 0.2237], ["Si", 0.5, 1.0, 0.2237], ["Si", 0.6667, 0.3333, 0.2237], ["Si", 0.8333, 0.6667, 0.2237], ["Si", 0.8333, 0.1667, 0.2237], ["C", 0.1667, 0.6667, 0.2377], ["C", 0.3333, 0.0, 0.2377], ["C", 0.1667, 0.1667, 0.2377], ["C", 0.3333, 0.5, 0.2377], ["C", 0.5, 0.8333, 0.2377], ["C", 0.5, 0.3333, 0.2377], ["C", 0.6667, 0.6667, 0.2377], ["C", 0.8333, 0.0, 0.2377], ["C", 0.6667, 0.1667, 0.2377], ["C", 0.8333, 0.5, 0.2377], ["C", 0.0, 0.8333, 0.2377], ["C", 0.0, 0.3333, 0.2377], ["H", 0.1667, 0.6667, 0.2615], ["H", 0.3333, 0.0, 0.2615], ["H", 0.1667, 0.1667, 0.2615], ["H", 0.3333, 0.5, 0.2615], ["H", 0.5, 0.8333, 0.2615], ["H", 0.5, 0.3333, 0.2615], ["H", 0.6667, 0.6667, 0.2615], ["H", 0.8333, 0.0, 0.2615], ["H", 0.6667, 0.1667, 0.2615], ["H", 0.8333, 0.5, 0.2615], ["H", 0.0, 0.8333, 0.2615], ["H", 0.0, 0.3333, 0.2615], ["Hf", 0.3971, 0.5371, 0.8296], ["O", 0.0092, 0.0166, 0.6465], ["O", 0.694, 0.3211, 0.8231], ["N", 0.1744, 0.8433, 0.6475], ["O", 0.7277, 0.8685, 0.8881], ["Hf", 0.6926, 0.7816, 0.7872], ["O", 0.1738, 0.9117, 0.7806], ["O", 0.1672, 0.8303, 0.9653], ["O", 0.8175, 0.7538, 0.8315], ["Hf", 0.1089, 0.9442, 0.6783], ["O", 0.8895, 0.7389, 0.9094], ["O", 0.0009, 0.1959, 0.8093], ["O", 0.9528, 0.8343, 0.7035], ["O", 0.3556, 0.7866, 0.8603], ["Hf", 0.0171, 0.1995, 0.6739], ["O", 0.6641, 0.0831, 0.8517], ["O", 0.4363, 0.2647, 0.7388], ["O", 0.5329, 0.25, 0.8776], ["O", 0.5907, 0.6994, 0.7454], ["O", 0.2734, 0.9382, 0.7052], ["N", 0.5866, 0.5575, 0.9051], ["O", 0.4446, 0.1082, 0.7837], ["N", 0.6788, 0.3351, 0.6501], ["Hf", 0.8591, 0.5153, 0.6742], ["O", 0.1727, 0.0383, 0.8309], ["O", 0.8272, 0.1696, 0.9629], ["O", 0.1498, 0.1631, 0.7601], ["O", 0.8604, 0.323, 0.693], ["Sr", 0.3168, 0.7991, 0.803], ["Hf", 0.4529, 0.3812, 0.8818], ["Hf", 0.5766, 0.4907, 0.7401], ["Hf", 0.15, 0.1591, 0.9385], ["O", 0.5111, 0.0331, 0.9654], ["Hf", 0.275, 0.1347, 0.7932], ["O", 0.5344, 0.9313, 0.9085], ["Hf", 0.7441, 0.2993, 0.868], ["O", 0.5171, 0.5215, 0.9632], ["O", 0.562, 0.5031, 0.8446], ["Hf", 0.3772, 0.6571, 0.7386], ["N", 0.5513, 0.7621, 0.8219], ["Hf", 0.3687, 0.8781, 0.9394], ["N", 0.4998, 0.9996, 0.6482], ["Hf", 0.9186, 0.0687, 0.7517], ["O", 0.9617, 0.3798, 0.8551], ["O", 0.8419, 0.164, 0.6456], ["Hf", 0.7522, 0.6811, 0.8759], ["O", 0.3233, 0.6691, 0.643], ["Hf", 0.7424, 0.0142, 0.9262], ["N", 0.9548, 0.2765, 0.7571], ["Hf", 0.7428, 0.5182, 0.8185], ["Hf", 0.0231, 0.8252, 0.8145], ["O", 0.3322, 0.4568, 0.7578], ["N", 0.3018, 0.4834, 0.8691], ["O", 0.2609, 0.2161, 0.8988], ["O", 0.723, 0.9698, 0.7704], ["Hf", 0.4241, 0.0398, 0.7393], ["Hf", 0.3271, 0.5086, 0.669], ["Sr", 0.0697, 0.2083, 0.8598], ["Hf", 0.1366, 0.3637, 0.7859], ["O", 0.8899, 0.0604, 0.7083], ["O", 0.3804, 0.6999, 0.6963], ["Hf", 0.1403, 0.5737, 0.8635], ["Hf", 0.7044, 0.6759, 0.9427], ["O", 0.414, 0.8531, 0.7519], ["O", 0.1805, 0.1499, 0.6916], ["O", 0.9961, 0.5099, 0.6443], ["O", 0.2117, 0.5366, 0.8146], ["O", 0.3175, 0.1676, 0.9625], ["N", 0.0751, 0.5392, 0.908], ["Sr", 0.7578, 0.1704, 0.7995], ["O", 0.109, 0.7415, 0.8423], ["N", 0.3398, 0.7065, 0.9609], ["O", 0.6398, 0.5543, 0.7834], ["N", 0.1566, 0.3827, 0.7019], ["O", 0.9862, 0.4933, 0.9641], ["O", 0.0073, 0.9967, 0.9637], ["Sr", 0.346, 0.5432, 0.9266], ["O", 0.1713, 0.576, 0.7541], ["Sr", 0.3099, 0.9978, 0.871], ["O", 0.4908, 0.5158, 0.6455], ["Hf", 0.6753, 0.1683, 0.6716], ["O", 0.5815, 0.1096, 0.7121], ["N", 0.8536, 0.6516, 0.9638], ["Hf", 0.5692, 0.8779, 0.8624], ["O", 0.2043, 0.8516, 0.912], ["O", 0.8329, 0.6596, 0.6473], ["N", 0.1508, 0.3327, 0.9581], ["O", 0.8017, 0.524, 0.864], ["Hf", 0.0213, 0.4283, 0.7237], ["Hf", 0.2671, 0.2936, 0.7246], ["O", 0.4431, 0.4827, 0.7055], ["Sr", 0.0013, 0.7302, 0.7445], ["N", 0.6903, 0.8534, 0.9581], ["Hf", 0.3362, 0.8399, 0.6706], ["O", 0.6675, 0.8441, 0.645], ["O", 0.9069, 0.88, 0.7772], ["O", 0.7839, 0.2358, 0.909], ["N", 0.1729, 0.3398, 0.6447], ["O", 0.7382, 0.5367, 0.7144], ["Hf", 0.0262, 0.6861, 0.9329], ["O", 0.3052, 0.331, 0.8098], ["Hf", 0.9756, 0.346, 0.9325], ["Sr", 0.7138, 0.7604, 0.6871], ["O", 0.0249, 0.601, 0.7036], ["O", 0.9255, 0.6243, 0.7952], ["O", 0.9679, 0.1463, 0.9145]]}, "structure_after_r2scan": {"lattice_angstrom": [[9.228, 5.328, 0.0], [-9.228, 5.328, 0.0], [0.0, 0.0, 45.026]], "sites_fractional": [["Si", 0.9973, 0.4987, 0.6093], ["Si", 0.1649, 0.8307, 0.6103], ["Si", 0.9969, 0.9957, 0.6085], ["Si", 0.1667, 0.3345, 0.6072], ["Si", 0.3308, 0.6675, 0.6068], ["Si", 0.3326, 0.1657, 0.6013], ["Si", 0.4979, 0.5047, 0.6097], ["Si", 0.6652, 0.8341, 0.6101], ["Si", 0.5001, 0.9974, 0.6088], ["Si", 0.6676, 0.3307, 0.6117], ["Si", 0.8308, 0.6628, 0.6109], ["Si", 0.8347, 0.1654, 0.6079], ["C", 0.1636, 0.6659, 0.5945], ["C", 0.3323, 0.9982, 0.5947], ["C", 0.1643, 0.1637, 0.5942], ["C", 0.333, 0.5011, 0.5937], ["C", 0.499, 0.8324, 0.5941], ["C", 0.5006, 0.3351, 0.5966], ["C", 0.6669, 0.6665, 0.5958], ["C", 0.8339, 0.9993, 0.5946], ["C", 0.6668, 0.1657, 0.5952], ["C", 0.83, 0.498, 0.5954], ["C", 0.9979, 0.8303, 0.596], ["C", 0.9988, 0.3331, 0.5943], ["Si", 0.1653, 0.6663, 0.5529], ["Si", 0.3329, 0.9988, 0.5522], ["Si", 0.1655, 0.1657, 0.5518], ["Si", 0.3336, 0.501, 0.5525], ["Si", 0.5004, 0.8332, 0.5528], ["Si", 0.5012, 0.3345, 0.5527], ["Si", 0.6668, 0.6668, 0.5536], ["Si", 0.833, 0.9993, 0.5529], ["Si", 0.6674, 0.1668, 0.5532], ["Si", 0.8325, 0.4994, 0.5535], ["Si", 0.9988, 0.8317, 0.5535], ["Si", 0.9995, 0.3338, 0.5528], ["C", 0.1667, 0.5, 0.5389], ["C", 0.3333, 0.8333, 0.5389], ["C", 0.1667, 1.0, 0.5389], ["C", 0.3333, 0.3333, 0.5389], ["C", 0.5, 0.6667, 0.5389], ["C", 0.5, 0.1667, 0.5389], ["C", 0.6667, 0.5, 0.5389], ["C", 0.8333, 0.8333, 0.5389], ["C", 0.6667, 1.0, 0.5389], ["C", 0.8333, 0.3333, 0.5389], ["C", 0.0, 0.6667, 0.5389], ["C", 0.0, 0.1667, 0.5389], ["Si", 0.1667, 0.5, 0.4968], ["Si", 0.3333, 0.8333, 0.4968], ["Si", 0.1667, 1.0, 0.4968], ["Si", 0.3333, 0.3333, 0.4968], ["Si", 0.5, 0.6667, 0.4968], ["Si", 0.5, 0.1667, 0.4968], ["Si", 0.6667, 0.5, 0.4968], ["Si", 0.8333, 0.8333, 0.4968], ["Si", 0.6667, 1.0, 0.4968], ["Si", 0.8333, 0.3333, 0.4968], ["Si", 0.0, 0.6667, 0.4968], ["Si", 0.0, 0.1667, 0.4968], ["C", 0.1667, 0.6667, 0.4828], ["C", 0.3333, 0.0, 0.4828], ["C", 0.1667, 0.1667, 0.4828], ["C", 0.3333, 0.5, 0.4828], ["C", 0.5, 0.8333, 0.4828], ["C", 0.5, 0.3333, 0.4828], ["C", 0.6667, 0.6667, 0.4828], ["C", 0.8333, 0.0, 0.4828], ["C", 0.6667, 0.1667, 0.4828], ["C", 0.8333, 0.5, 0.4828], ["C", 0.0, 0.8333, 0.4828], ["C", 0.0, 0.3333, 0.4828], ["Si", 0.1667, 0.6667, 0.4409], ["Si", 0.3333, 0.0, 0.4409], ["Si", 0.1667, 0.1667, 0.4409], ["Si", 0.3333, 0.5, 0.4409], ["Si", 0.5, 0.8333, 0.4409], ["Si", 0.5, 0.3333, 0.4409], ["Si", 0.6667, 0.6667, 0.4409], ["Si", 0.8333, 0.0, 0.4409], ["Si", 0.6667, 0.1667, 0.4409], ["Si", 0.8333, 0.5, 0.4409], ["Si", 0.0, 0.8333, 0.4409], ["Si", 0.0, 0.3333, 0.4409], ["C", 1.0, 0.5, 0.427], ["C", 0.1667, 0.8333, 0.427], ["C", 0.0, 0.0, 0.427], ["C", 0.1667, 0.3333, 0.427], ["C", 0.3333, 0.6667, 0.427], ["C", 0.3333, 0.1667, 0.427], ["C", 0.5, 0.5, 0.427], ["C", 0.6667, 0.8333, 0.427], ["C", 0.5, 1.0, 0.427], ["C", 0.6667, 0.3333, 0.427], ["C", 0.8333, 0.6667, 0.427], ["C", 0.8333, 0.1667, 0.427], ["Si", 1.0, 0.5, 0.385], ["Si", 0.1667, 0.8333, 0.385], ["Si", 0.0, 0.0, 0.385], ["Si", 0.1667, 0.3333, 0.385], ["Si", 0.3333, 0.6667, 0.385], ["Si", 0.3333, 0.1667, 0.385], ["Si", 0.5, 0.5, 0.385], ["Si", 0.6667, 0.8333, 0.385], ["Si", 0.5, 1.0, 0.385], ["Si", 0.6667, 0.3333, 0.385], ["Si", 0.8333, 0.6667, 0.385], ["Si", 0.8333, 0.1667, 0.385], ["C", 0.1667, 0.6667, 0.3709], ["C", 0.3333, 0.0, 0.3709], ["C", 0.1667, 0.1667, 0.3709], ["C", 0.3333, 0.5, 0.3709], ["C", 0.5, 0.8333, 0.3709], ["C", 0.5, 0.3333, 0.3709], ["C", 0.6667, 0.6667, 0.3709], ["C", 0.8333, 0.0, 0.3709], ["C", 0.6667, 0.1667, 0.3709], ["C", 0.8333, 0.5, 0.3709], ["C", 0.0, 0.8333, 0.3709], ["C", 0.0, 0.3333, 0.3709], ["H", 0.1667, 0.6667, 0.3472], ["H", 0.3333, 0.0, 0.3472], ["H", 0.1667, 0.1667, 0.3472], ["H", 0.3333, 0.5, 0.3472], ["H", 0.5, 0.8333, 0.3472], ["H", 0.5, 0.3333, 0.3472], ["H", 0.6667, 0.6667, 0.3472], ["H", 0.8333, 0.0, 0.3472], ["H", 0.6667, 0.1667, 0.3472], ["H", 0.8333, 0.5, 0.3472], ["H", 0.0, 0.8333, 0.3472], ["H", 0.0, 0.3333, 0.3472], ["Si", 0.9989, 0.4974, 0.0005], ["Si", 0.165, 0.8312, 0.0013], ["Si", 0.0005, 0.9973, 0.0001], ["Si", 0.1656, 0.334, 0.9969], ["Si", 0.3346, 0.6731, 0.9978], ["Si", 0.3292, 0.1641, 0.9988], ["Si", 0.5035, 0.5064, 0.9993], ["Si", 0.6709, 0.8376, 0.9971], ["Si", 0.5006, 0.0033, 0.0009], ["Si", 0.6673, 0.3343, 0.0077], ["Si", 0.8381, 0.6658, 0.0005], ["Si", 0.8344, 0.1652, 0.9997], ["C", 0.1649, 0.6643, 0.0142], ["C", 0.3328, 0.0007, 0.0141], ["C", 0.1664, 0.1684, 0.0134], ["C", 0.3334, 0.5018, 0.0119], ["C", 0.5038, 0.8367, 0.0132], ["C", 0.4986, 0.3339, 0.0127], ["C", 0.6703, 0.67, 0.0134], ["C", 0.8346, 0.0006, 0.0135], ["C", 0.669, 0.1679, 0.0145], ["C", 0.8346, 0.4988, 0.0154], ["C", 0.0008, 0.8331, 0.0149], ["C", 0.0002, 0.3322, 0.0133], ["Si", 0.1667, 0.6658, 0.0557], ["Si", 0.3323, 0.9996, 0.0558], ["Si", 0.1662, 0.167, 0.0553], ["Si", 0.3329, 0.5006, 0.0547], ["Si", 0.5006, 0.8332, 0.0552], ["Si", 0.4989, 0.3333, 0.0562], ["Si", 0.6673, 0.6685, 0.0553], ["Si", 0.8335, 0.9997, 0.0554], ["Si", 0.6674, 0.1663, 0.0569], ["Si", 0.8341, 0.5002, 0.0572], ["Si", 0.9999, 0.8336, 0.0561], ["Si", 0.0009, 0.3329, 0.0554], ["C", 0.1667, 0.5, 0.0698], ["C", 0.3333, 0.8333, 0.0698], ["C", 0.1667, 1.0, 0.0698], ["C", 0.3333, 0.3333, 0.0698], ["C", 0.5, 0.6667, 0.0698], ["C", 0.5, 0.1667, 0.0698], ["C", 0.6667, 0.5, 0.0698], ["C", 0.8333, 0.8333, 0.0698], ["C", 0.6667, 1.0, 0.0698], ["C", 0.8333, 0.3333, 0.0698], ["C", 0.0, 0.6667, 0.0698], ["C", 0.0, 0.1667, 0.0698], ["Si", 0.1667, 0.5, 0.1118], ["Si", 0.3333, 0.8333, 0.1118], ["Si", 0.1667, 1.0, 0.1118], ["Si", 0.3333, 0.3333, 0.1118], ["Si", 0.5, 0.6667, 0.1118], ["Si", 0.5, 0.1667, 0.1118], ["Si", 0.6667, 0.5, 0.1118], ["Si", 0.8333, 0.8333, 0.1118], ["Si", 0.6667, 1.0, 0.1118], ["Si", 0.8333, 0.3333, 0.1118], ["Si", 0.0, 0.6667, 0.1118], ["Si", 0.0, 0.1667, 0.1118], ["C", 0.1667, 0.6667, 0.1258], ["C", 0.3333, 0.0, 0.1258], ["C", 0.1667, 0.1667, 0.1258], ["C", 0.3333, 0.5, 0.1258], ["C", 0.5, 0.8333, 0.1258], ["C", 0.5, 0.3333, 0.1258], ["C", 0.6667, 0.6667, 0.1258], ["C", 0.8333, 0.0, 0.1258], ["C", 0.6667, 0.1667, 0.1258], ["C", 0.8333, 0.5, 0.1258], ["C", 0.0, 0.8333, 0.1258], ["C", 0.0, 0.3333, 0.1258], ["Si", 0.1667, 0.6667, 0.1678], ["Si", 0.3333, 0.0, 0.1678], ["Si", 0.1667, 0.1667, 0.1678], ["Si", 0.3333, 0.5, 0.1678], ["Si", 0.5, 0.8333, 0.1678], ["Si", 0.5, 0.3333, 0.1678], ["Si", 0.6667, 0.6667, 0.1678], ["Si", 0.8333, 0.0, 0.1678], ["Si", 0.6667, 0.1667, 0.1678], ["Si", 0.8333, 0.5, 0.1678], ["Si", 0.0, 0.8333, 0.1678], ["Si", 0.0, 0.3333, 0.1678], ["C", 1.0, 0.5, 0.1816], ["C", 0.1667, 0.8333, 0.1816], ["C", 0.0, 0.0, 0.1816], ["C", 0.1667, 0.3333, 0.1816], ["C", 0.3333, 0.6667, 0.1816], ["C", 0.3333, 0.1667, 0.1816], ["C", 0.5, 0.5, 0.1816], ["C", 0.6667, 0.8333, 0.1816], ["C", 0.5, 1.0, 0.1816], ["C", 0.6667, 0.3333, 0.1816], ["C", 0.8333, 0.6667, 0.1816], ["C", 0.8333, 0.1667, 0.1816], ["Si", 1.0, 0.5, 0.2237], ["Si", 0.1667, 0.8333, 0.2237], ["Si", 0.0, 0.0, 0.2237], ["Si", 0.1667, 0.3333, 0.2237], ["Si", 0.3333, 0.6667, 0.2237], ["Si", 0.3333, 0.1667, 0.2237], ["Si", 0.5, 0.5, 0.2237], ["Si", 0.6667, 0.8333, 0.2237], ["Si", 0.5, 1.0, 0.2237], ["Si", 0.6667, 0.3333, 0.2237], ["Si", 0.8333, 0.6667, 0.2237], ["Si", 0.8333, 0.1667, 0.2237], ["C", 0.1667, 0.6667, 0.2377], ["C", 0.3333, 0.0, 0.2377], ["C", 0.1667, 0.1667, 0.2377], ["C", 0.3333, 0.5, 0.2377], ["C", 0.5, 0.8333, 0.2377], ["C", 0.5, 0.3333, 0.2377], ["C", 0.6667, 0.6667, 0.2377], ["C", 0.8333, 0.0, 0.2377], ["C", 0.6667, 0.1667, 0.2377], ["C", 0.8333, 0.5, 0.2377], ["C", 0.0, 0.8333, 0.2377], ["C", 0.0, 0.3333, 0.2377], ["H", 0.1667, 0.6667, 0.2615], ["H", 0.3333, 0.0, 0.2615], ["H", 0.1667, 0.1667, 0.2615], ["H", 0.3333, 0.5, 0.2615], ["H", 0.5, 0.8333, 0.2615], ["H", 0.5, 0.3333, 0.2615], ["H", 0.6667, 0.6667, 0.2615], ["H", 0.8333, 0.0, 0.2615], ["H", 0.6667, 0.1667, 0.2615], ["H", 0.8333, 0.5, 0.2615], ["H", 0.0, 0.8333, 0.2615], ["H", 0.0, 0.3333, 0.2615], ["Hf", 0.3863, 0.511, 0.8294], ["O", 0.0043, 0.0021, 0.6455], ["O", 0.6909, 0.2943, 0.8225], ["N", 0.1779, 0.8382, 0.6481], ["O", 0.7191, 0.8416, 0.8899], ["Hf", 0.6822, 0.7546, 0.7867], ["O", 0.1613, 0.8837, 0.7805], ["O", 0.1661, 0.8257, 0.9651], ["O", 0.8048, 0.7243, 0.8308], ["Hf", 0.087, 0.9157, 0.6786], ["O", 0.8847, 0.7165, 0.9082], ["O", 0.9931, 0.1795, 0.8107], ["O", 0.931, 0.8232, 0.7059], ["O", 0.3499, 0.7672, 0.8609], ["Hf", 0.0125, 0.1763, 0.6718], ["O", 0.6626, 0.0583, 0.8526], ["O", 0.4264, 0.2405, 0.7353], ["O", 0.5252, 0.2251, 0.8773], ["O", 0.5724, 0.6728, 0.7456], ["O", 0.2415, 0.9081, 0.7074], ["N", 0.5813, 0.5337, 0.905], ["O", 0.4279, 0.0884, 0.7824], ["N", 0.6729, 0.3234, 0.6497], ["Hf", 0.8459, 0.4987, 0.6747], ["O", 0.1557, 0.0106, 0.8307], ["O", 0.8233, 0.1619, 0.9633], ["O", 0.1359, 0.1353, 0.7586], ["O", 0.8195, 0.307, 0.6977], ["Sr", 0.307, 0.7751, 0.8039], ["Hf", 0.4464, 0.3575, 0.882], ["Hf", 0.5606, 0.4667, 0.7394], ["Hf", 0.1476, 0.1494, 0.9388], ["O", 0.508, 0.0259, 0.9651], ["Hf", 0.256, 0.1072, 0.7925], ["O", 0.5291, 0.9129, 0.909], ["Hf", 0.7374, 0.2755, 0.8678], ["O", 0.5191, 0.5205, 0.9633], ["O", 0.5496, 0.4728, 0.8441], ["Hf", 0.3606, 0.6323, 0.7388], ["N", 0.5443, 0.7381, 0.8222], ["Hf", 0.3655, 0.8696, 0.9395], ["N", 0.4948, 0.9923, 0.6464], ["Hf", 0.9038, 0.0375, 0.7482], ["O", 0.9562, 0.3567, 0.8566], ["O", 0.8398, 0.1612, 0.6453], ["Hf", 0.7443, 0.6543, 0.8753], ["O", 0.3239, 0.6674, 0.6436], ["Hf", 0.7382, 0.0045, 0.9265], ["N", 0.9419, 0.2433, 0.7565], ["Hf", 0.7304, 0.4886, 0.8177], ["Hf", 0.0111, 0.7972, 0.8141], ["O", 0.321, 0.4288, 0.7571], ["N", 0.2935, 0.462, 0.8693], ["O", 0.2536, 0.1924, 0.8987], ["O", 0.713, 0.9412, 0.7686], ["Hf", 0.401, 0.0087, 0.7384], ["Hf", 0.315, 0.4974, 0.6689], ["Sr", 0.0621, 0.1848, 0.8604], ["Hf", 0.1247, 0.3388, 0.7853], ["O", 0.8697, 0.0488, 0.7052], ["O", 0.3646, 0.6833, 0.6971], ["Hf", 0.1329, 0.5507, 0.8639], ["Hf", 0.7035, 0.6701, 0.9413], ["O", 0.3946, 0.8262, 0.7529], ["O", 0.167, 0.1229, 0.6908], ["O", 0.9891, 0.4977, 0.6451], ["O", 0.2054, 0.5145, 0.8141], ["O", 0.317, 0.1653, 0.9629], ["N", 0.0699, 0.5259, 0.9082], ["Sr", 0.7508, 0.1372, 0.7998], ["O", 0.1009, 0.7169, 0.842], ["N", 0.3354, 0.6982, 0.9607], ["O", 0.6294, 0.5267, 0.7823], ["N", 0.1386, 0.3567, 0.701], ["O", 0.9821, 0.4855, 0.9639], ["O", 0.0053, 0.9905, 0.9641], ["Sr", 0.3469, 0.5366, 0.9264], ["O", 0.1528, 0.5398, 0.7544], ["Sr", 0.3002, 0.9764, 0.8702], ["O", 0.4858, 0.5134, 0.6458], ["Hf", 0.6673, 0.1522, 0.6704], ["O", 0.5333, 0.0403, 0.7059], ["N", 0.8506, 0.6482, 0.9636], ["Hf", 0.5628, 0.8532, 0.8632], ["O", 0.1998, 0.8369, 0.9119], ["O", 0.8338, 0.6565, 0.6479], ["N", 0.1496, 0.3253, 0.9578], ["O", 0.7906, 0.4961, 0.8633], ["Hf", 0.0014, 0.3983, 0.7235], ["Hf", 0.2547, 0.2704, 0.7233], ["O", 0.4262, 0.4635, 0.7045], ["Sr", 0.9857, 0.7069, 0.7442], ["N", 0.6877, 0.8454, 0.9584], ["Hf", 0.3425, 0.8416, 0.672], ["O", 0.6672, 0.8434, 0.6452], ["O", 0.8958, 0.8538, 0.7769], ["O", 0.7773, 0.2203, 0.9097], ["N", 0.1677, 0.3286, 0.6442], ["O", 0.7228, 0.5222, 0.7132], ["Hf", 0.0236, 0.6742, 0.9332], ["O", 0.2927, 0.3046, 0.8093], ["Hf", 0.9712, 0.3342, 0.9329], ["Sr", 0.6915, 0.7325, 0.6858], ["O", 0.011, 0.5776, 0.7044], ["O", 0.9147, 0.5961, 0.795], ["O", 0.9643, 0.1341, 0.9149]]}, "definitions": "The barrier for holes is the channel's valence edge less the insulator's, and that for electrons is the insulator's conduction edge less the channel's. By our own rule, the glass's valence edge passes over one filled level for every 20 anions, which in oxides usually puts it 0.2 to 0.7 eV under the highest, and with nitrogen can put it further. Its conduction edge passes over up to as many empty levels that are spread over fewer than ten atoms.", "run_times": ["r²SCAN and HSE06 on the channel's crystal (8 atoms): 8 s on 16 vCPUs (Intel Xeon).", "melt, quench and vibrations of the glass with PET-MAD, 6 runs (105 atoms): 1,721 to 2,619 s each on 4 vCPUs (AMD EPYC).", "r²SCAN relaxation of the glass in the DFT code, 6 runs (105 atoms): 203 to 1,195 s each on 16 vCPUs (AMD EPYC, Intel Xeon).", "levels of the glass in the DFT code, once with HSE06 and twice with dielectric-dependent PBE0, 6 runs (105 atoms): 638 to 1,924 s each on 16 vCPUs (AMD EPYC, Intel Xeon).", "melt and quench of the insulator on the channel with PET-MAD, 10 runs (274 atoms): 914 to 1,472 s each on 16 vCPUs (AMD EPYC, Intel Xeon).", "r²SCAN relaxation of the stack in the DFT code, 10 runs (370 atoms): 238 to 1,042 s each on 16 vCPUs (AMD EPYC, Intel Xeon)."]}